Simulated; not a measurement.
{"formula": "NaInSnS4", "space_group": "I-4", "property": "point defect", "of": {"defect": "In vacancy"}, "method": {"name": "r²SCAN+rVV10 supercell at one k-point, searched from several starting structures in PBEsol, corrected for its size, and set against HSE06's band edges", "program": "VASP 6.6.1, with our DFT code for the band edges and the permittivity, and pydefect 0.10.1 for the correction"}, "notes": ["Charges from +1 to −3 were calculated, in a supercell of 56 atoms whose images lie 12.8 Å apart. There, at one mean-value k-point, away from Γ, VASP relaxed 21 defect structures with PBEsol, and then, with r²SCAN+rVV10, the best at each charge that the defect held. A relaxation stops, often at its first step in the second functional, once it is predicted to gain under 4 meV more in the first or 8 meV in the second, and that gain is counted. One that runs out of steps may have up to 50 meV left. The size correction (after Kumagai and Oba) uses a static permittivity of 7.5 to 9.8 by axis.", "Only the nearest neighbours are listed, so longer bonds may be left out.", "The remaining notes are on the crystal's structure and ground state.", "The gap in r²SCAN+rVV10 is typically 20 to 30% too narrow, by our tests."], "caution": "Some of these results are doubtful; see the notes after them.", "structure": {"cell": {"a": 6.399, "c": 8.996}, "sites": [["Na", "2a", 0, 0, 0], ["In", "2c", 0, 0.5, 0.25], ["Sn", "2b", 0, 0, 0.5], ["S", "8g", 0.2242, 0.2227, 0.3563]], "relaxed_in": "r²SCAN+rVV10", "starting_structure": "a calculated one from the Alexandria database"}, "values": {"stable_charges": null, "transition_levels": null, "formation_energy_with_fermi_level_at_valence_band_top_eV": null, "formation_energy_with_fermi_level_in_mid_gap_eV": null}, "ground_state": {"method": "r²SCAN+rVV10", "program": "our DFT code", "energy_above_hull_meV_per_atom": 81, "magnetic_order": "none"}, "notes_on_the_results": {"notes": ["The band edges are HSE06's, by our DFT code, 3.2 eV apart. Aligned by the mean electrostatic potential, HSE06's valence-band top lies 0.39 eV below r²SCAN+rVV10's, and its conduction-band bottom 0.19 eV above r²SCAN+rVV10's, whose gap is 2.60 eV with the supercell's settings. These values leave out spin–orbit coupling, which hardly changes the ground state's gap. Unless it is said below, a deep level stays put while those edges move, so its depth changes by that edge's shift.", "The defect's levels aren't settled, since at a charge of +1, −1, −2 and −3 the whole cell rearranged. Started from the same rearrangement, the perfect supercell gains nothing that matters in PBEsol, so the rearrangement is the defect's own, and reaches too far for this cell.", "The study goes on without counting those runs of the defect, so none of the numbers below is settled. That leaves no calculated state at a charge of −2 and −3, though one there may be stable. It may lie far lower, so any formation energy below may be far too high, and any charge beyond those that were calculated is a guess. As the Fermi level rises through the gap, the defect's charge goes from +1 to 0, then −1. (+1/0) lies 1.04 eV above the valence-band top and 2.14 eV below the conduction-band bottom. (0/−1) lies 2.04 eV above the valence-band top and 1.13 eV below the conduction-band bottom.", "At a charge of −1, one S atom nearby moves 1.7 Å towards the site, and then has 2 S at 2.35 to 2.46 Å and 1 Sn at 2.67 Å, while one other S atom moves 1.2 Å. At a charge of 0, with one unpaired electron and 83% of the atoms' spin on two S, one S atom nearby moves 2.1 Å, and then has 1 S at 2.05 Å, while one other S atom moves 1.9 Å towards the site. At a charge of +1, one S atom nearby moves 1.7 Å, and then has 2 S at 2.05 to 2.08 Å, while 3 other S atoms move 1.0 to 1.7 Å towards the site.", "Formation energy, not settled: 1.99 eV with the Fermi level in mid-gap (0.95 eV at the valence-band top and 0.86 eV at the conduction-band bottom), under the conditions of growth that favour the defect most, with a chemical potential, counted from the element at 0 K, of −2.13 eV for In, in equilibrium with elemental S, solid SnS₂ from the Materials Project, solid Na₃In₃SnS₈ from Alexandria and solid Na₂SnS₃ (structure by analogy). Under the conditions that favour it least, it costs 0.96 eV more. These energies put the crystal 79 meV per atom above its competing phases of other formulas, so it is taken as level with them, which narrows the chemical potentials' range or fixes them.", "At a charge of −1 the defect can capture a hole from the valence-band top, which frees 2.04 eV. Its luminescence isn't settled, since its levels aren't, so these numbers are only for information. The atoms then rearrange, by 25.5 amu^½ Å in mass-weighted distance, and give 1.03 eV to phonons, so the emission peaks at 1.01 eV. Of that relaxation, 0.15 eV is the correction for the cell's size, mostly for the ions' polarisation beyond it. The motion and its forces are only those within the cell. An atom moves by 1.5 Å or more, so that distance is too long if a like site lies nearer. By the forces that set off that motion, the phonons' mean energy is 13 meV, and so the Huang–Rhys factor is 77. That makes the band 0.28 eV wide at half its height in the cold, and 0.55 eV at 300 K. The two states' parabolas cross 0.25 eV up, which is the classical barrier to capture without light. Any error in HSE06's gap passes into these energies.", "At a charge of +1, −1, −2 and −3 at least one starting structure didn't settle, or rearranged the whole cell, and is left out. At a charge of −1 or above, the vacancy's holes can bond the anions around it in many ways. So further starting structures brought those anions together, or moved one towards the empty site. The most promising new structures, if any, were also relaxed in r²SCAN+rVV10, and count where it finds them clearly lower. A still lower one isn't ruled out.", "These further numbers aren't settled. States at a charge of +1, −1, −2 and −3 aren't counted, since the whole cell rearranged. If they are counted, then by r²SCAN+rVV10's own states, at +1, 0, −1, −2 and −3, (+1/−1) lies 1.41 eV below the conduction-band bottom, (−1/−3) lies 0.82 eV below the conduction-band bottom and the uncounted state at a charge of −2 misses being stable by 0.05 eV. The formation energy in mid-gap is then 1.57 eV, under the conditions of growth that favour the defect most.", "The remaining notes are on the crystal's structure and ground state.", "The crystal lies 81 meV per atom above another structure of this formula, one from our own calculations in space group P2/m."], "on_the_method": {"known_error": "This sort of defect wasn't checked systematically, but donors' levels deeper than 0.1 eV were 0.4 eV from measured ones on average, and anion vacancies' 0.6 eV; formation energies were 0.5 eV off for Schottky and Frenkel pairs, nearly all in halides, and a like calculation of neutral oxygen vacancies was 0.8 eV off."}}, "run_times": {"this_property": ["Our DFT code, r²SCAN single point, 2 runs (7 atoms): 8 s (4×4×4 k-mesh) and 12 s (192 k-points) on 4 vCPUs (Intel Xeon).", "Our DFT code, r²SCAN single point with band energies, 3 runs (7 atoms): from 6 s (4×4×4 k-mesh, bands at 3 k-points) to 17 s (4×4×4 k-mesh, bands at 75 k-points) on 4 vCPUs (Intel Xeon), summing to 31 s.", "Our DFT code, HSE06 single point with band energies (7 atoms, 4×4×4 k-mesh, bands at 2 k-points): 33 s on 16 vCPUs (Intel Xeon).", "Our DFT code, r²SCAN DFPT Γ-point phonons, permittivity and Born charges with their ground state (7 atoms, 75 k-points, further k-points of its own for the field's response): 21 s on 16 vCPUs (Intel Xeon).", "pydefect, finite-size charge corrections, 24 runs: 2 to 3 s each on 4 vCPUs (AMD EPYC), summing to 60 s.", "Its runs, timed or not, include those on the perfect crystal, and any on an element, but not those behind its hull of competing phases."]}}